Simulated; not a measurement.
{"material": "amorphous Hf₀.₇In₀.₃O₁.₈₅ on GaN", "family": "amorphous insulators on GaN and silicon carbide", "design": {"channel": "GaN", "host": "Hf", "guest": "In", "share": 0.3, "nitrogen": 0}, "what": "one periodic stack of amorphous Hf₀.₇In₀.₃O₁.₈₅ and GaN(0001), with two interfaces", "formula": "Ga120Hf28In12H18N120O83", "method": "Quenched from the melt with the learned potential PET-MAD, and partly relaxed in r²SCAN with the channel's inner planes held. The barriers use this stack's line-up, HSE06 edges for the channel, and dielectric-dependent PBE0 edges for the vibrating glass. The channel is two mirrored halves, whose backs are capped with hydrogen and face each other across a gap.", "check_against_measurements": {"summary": "Barriers for holes were compared with 18 photoemission values from three groups, mostly of simple oxides on GaN. A change of insulator within one group's values was 0.63 eV off, against 1.03 eV for predicting no change, but among the metal oxides alone it was hardly better than predicting no change. Barriers for electrons failed the same check (1.6 eV off, no better than no change), and oxynitrides, the interface's own dipole and the other properties are unchecked.", "properties": {"barrier for holes": {"bar": "missed, with an error in a change of 0.63 eV, where 0.5 was allowed and predicting no change gives 1.03", "least_change_taken_as_resolved": "0.65 eV"}}, "failed": {"barrier for electrons": "an error in a change of 1.63 eV, against a bar of 0.50 and 1.60 for predicting no change"}}, "known_limit": "Against 12 measured cases on GaN and SiC, ten of this method's conduction edges were within about 0.8 eV, as often high as low. MgO's was about 3 eV too low, and that of an oxide of Al and Ti 1.5 eV too high. So a change in the barrier for electrons between insulators was no better than predicting none.", "caveats": ["By our own rule, a cell is partly crystallised if its cations' strongest Bragg peak is over half a perfect crystal's. Glassy ones have 0.15 to 0.4 of it, and some lie between.", "The hybrid's gaps of these glasses can miss those of real films by about 2 eV either way. Silica's is 9.9 eV against a measured 8.9 (Afanas'ev and Stesmans, 2000), and MgO's barriers on GaN are 2.3 eV for holes and 0.1 for electrons, against a measured 1.2 and 2.8 (Supardan and colleagues, 2019)."], "against_photoemission": "This very pair wasn't compared. In the check's HfO₂ on GaN, the barrier for holes is 0.31 eV above the median of 2 series of measurements (whose values span 1.3 eV). This design may miss by another amount.", "quench_ps": 13.8, "partly_crystallised": false, "strongest_bragg_peak_of_the_cations": 0.28, "barriers_ev": {"electrons": 0.536, "holes": 1.187}, "r2scan_gap_at_one_k_point_ev": 2.35, "largest_force_left_ev_angstrom": 0.079, "structure_from_learned_potential": {"lattice_angstrom": [[9.567, 5.524, 0.0], [-9.567, 5.524, 0.0], [0.0, 0.0, 46.737]], "sites_fractional": [["Ga", 0.9996, 0.4984, 0.6005], ["Ga", 0.1623, 0.8292, 0.6004], ["Ga", 0.0029, 0.0052, 0.6011], ["Ga", 0.1699, 0.3359, 0.6007], ["Ga", 0.3351, 0.6675, 0.5987], ["Ga", 0.3339, 0.1665, 0.6009], ["Ga", 0.5022, 0.5006, 0.5981], ["Ga", 0.6733, 0.8342, 0.5979], ["Ga", 0.5024, 0.0019, 0.6005], ["Ga", 0.6699, 0.3345, 0.5988], ["Ga", 0.8331, 0.6663, 0.6006], ["Ga", 0.8331, 0.1637, 0.6024], ["N", 0.167, 0.6664, 0.5863], ["N", 0.332, 0.9976, 0.5875], ["N", 0.1693, 0.1686, 0.5867], ["N", 0.3347, 0.5006, 0.5858], ["N", 0.504, 0.8357, 0.5869], ["N", 0.4996, 0.3306, 0.5864], ["N", 0.6701, 0.6667, 0.585], ["N", 0.8374, 0.0032, 0.5862], ["N", 0.6696, 0.1665, 0.5868], ["N", 0.8365, 0.5024, 0.5861], ["N", 0.9988, 0.8357, 0.5875], ["N", 0.999, 0.3299, 0.5876], ["Ga", 0.1664, 0.6666, 0.5447], ["Ga", 0.3331, 0.9997, 0.5453], ["Ga", 0.1671, 0.167, 0.5451], ["Ga", 0.333, 0.4996, 0.5444], ["Ga", 0.5004, 0.8338, 0.5448], ["Ga", 0.4995, 0.3324, 0.5446], ["Ga", 0.6676, 0.6667, 0.544], ["Ga", 0.8346, 0.0014, 0.5447], ["Ga", 0.6676, 0.1664, 0.545], ["Ga", 0.8343, 0.5008, 0.5447], ["Ga", 0.9995, 0.8339, 0.5453], ["Ga", 0.9995, 0.3323, 0.5455], ["N", 0.0, 0.5, 0.5311], ["N", 0.1667, 0.8333, 0.5311], ["N", 0.0, 0.0, 0.5311], ["N", 0.1667, 0.3333, 0.5311], ["N", 0.3333, 0.6667, 0.5311], ["N", 0.3333, 0.1667, 0.5311], ["N", 0.5, 0.5, 0.5311], ["N", 0.6667, 0.8333, 0.5311], ["N", 0.5, 0.0, 0.5311], ["N", 0.6667, 0.3333, 0.5311], ["N", 0.8333, 0.6667, 0.5311], ["N", 0.8333, 0.1667, 0.5311], ["Ga", 0.0, 0.5, 0.4892], ["Ga", 0.1667, 0.8333, 0.4892], ["Ga", 0.0, 0.0, 0.4892], ["Ga", 0.1667, 0.3333, 0.4892], ["Ga", 0.3333, 0.6667, 0.4892], ["Ga", 0.3333, 0.1667, 0.4892], ["Ga", 0.5, 0.5, 0.4892], ["Ga", 0.6667, 0.8333, 0.4892], ["Ga", 0.5, 0.0, 0.4892], ["Ga", 0.6667, 0.3333, 0.4892], ["Ga", 0.8333, 0.6667, 0.4892], ["Ga", 0.8333, 0.1667, 0.4892], ["N", 0.1667, 0.6667, 0.4755], ["N", 0.3333, 1.0, 0.4755], ["N", 0.1667, 0.1667, 0.4755], ["N", 0.3333, 0.5, 0.4755], ["N", 0.5, 0.8333, 0.4755], ["N", 0.5, 0.3333, 0.4755], ["N", 0.6667, 0.6667, 0.4755], ["N", 0.8333, 1.0, 0.4755], ["N", 0.6667, 0.1667, 0.4755], ["N", 0.8333, 0.5, 0.4755], ["N", 0.0, 0.8333, 0.4755], ["N", 1.0, 0.3333, 0.4755], ["Ga", 0.1667, 0.6667, 0.4336], ["Ga", 0.3333, 1.0, 0.4336], ["Ga", 0.1667, 0.1667, 0.4336], ["Ga", 0.3333, 0.5, 0.4336], ["Ga", 0.5, 0.8333, 0.4336], ["Ga", 0.5, 0.3333, 0.4336], ["Ga", 0.6667, 0.6667, 0.4336], ["Ga", 0.8333, 1.0, 0.4336], ["Ga", 0.6667, 0.1667, 0.4336], ["Ga", 0.8333, 0.5, 0.4336], ["Ga", 0.0, 0.8333, 0.4336], ["Ga", 1.0, 0.3333, 0.4336], ["N", 0.0, 0.5, 0.4199], ["N", 0.1667, 0.8333, 0.4199], ["N", 0.0, 0.0, 0.4199], ["N", 0.1667, 0.3333, 0.4199], ["N", 0.3333, 0.6667, 0.4199], ["N", 0.3333, 0.1667, 0.4199], ["N", 0.5, 0.5, 0.4199], ["N", 0.6667, 0.8333, 0.4199], ["N", 0.5, 0.0, 0.4199], ["N", 0.6667, 0.3333, 0.4199], ["N", 0.8333, 0.6667, 0.4199], ["N", 0.8333, 0.1667, 0.4199], ["Ga", 0.0, 0.5, 0.3781], ["Ga", 0.1667, 0.8333, 0.3781], ["Ga", 0.0, 0.0, 0.3781], ["Ga", 0.1667, 0.3333, 0.3781], ["Ga", 0.3333, 0.6667, 0.3781], ["Ga", 0.3333, 0.1667, 0.3781], ["Ga", 0.5, 0.5, 0.3781], ["Ga", 0.6667, 0.8333, 0.3781], ["Ga", 0.5, 0.0, 0.3781], ["Ga", 0.6667, 0.3333, 0.3781], ["Ga", 0.8333, 0.6667, 0.3781], ["Ga", 0.8333, 0.1667, 0.3781], ["N", 0.1667, 0.6667, 0.3644], ["N", 0.3333, 1.0, 0.3644], ["N", 0.1667, 0.1667, 0.3644], ["N", 0.3333, 0.5, 0.3644], ["N", 0.5, 0.8333, 0.3644], ["N", 0.5, 0.3333, 0.3644], ["N", 0.6667, 0.6667, 0.3644], ["N", 0.8333, 1.0, 0.3644], ["N", 0.6667, 0.1667, 0.3644], ["N", 0.8333, 0.5, 0.3644], ["N", 0.0, 0.8333, 0.3644], ["N", 1.0, 0.3333, 0.3644], ["H", 0.3333, 1.0, 0.3425], ["H", 0.1667, 0.1667, 0.3425], ["H", 0.3333, 0.5, 0.3425], ["H", 0.5, 0.8333, 0.3425], ["H", 0.6667, 0.6667, 0.3425], ["H", 0.6667, 0.1667, 0.3425], ["H", 0.8333, 0.5, 0.3425], ["H", 0.0, 0.8333, 0.3425], ["H", 1.0, 0.3333, 0.3425], ["Ga", 0.9966, 0.5, 0.0003], ["Ga", 0.1603, 0.835, 0.9994], ["Ga", 0.9973, 0.0007, 0.0014], ["Ga", 0.163, 0.3347, 0.9991], ["Ga", 0.3318, 0.6723, 0.9997], ["Ga", 0.3318, 0.1712, 0.0006], ["Ga", 0.4957, 0.5007, 0.0002], ["Ga", 0.6689, 0.8314, 0.9969], ["Ga", 0.4991, 0.0056, 0.9986], ["Ga", 0.6699, 0.3348, 0.0026], ["Ga", 0.8263, 0.6618, 0.0022], ["Ga", 0.83, 0.1644, 0.0002], ["N", 0.1649, 0.6702, 0.013], ["N", 0.3283, 0.0003, 0.0132], ["N", 0.1648, 0.17, 0.0138], ["N", 0.3292, 0.5032, 0.0133], ["N", 0.5024, 0.8371, 0.0113], ["N", 0.4994, 0.3364, 0.014], ["N", 0.6613, 0.6664, 0.014], ["N", 0.8289, 0.9971, 0.0138], ["N", 0.665, 0.1635, 0.0147], ["N", 0.8343, 0.5008, 0.0157], ["N", 0.9952, 0.8319, 0.014], ["N", 0.9969, 0.3332, 0.0135], ["Ga", 0.1666, 0.6673, 0.0552], ["Ga", 0.333, 0.9998, 0.0551], ["Ga", 0.1667, 0.1676, 0.0555], ["Ga", 0.3326, 0.5003, 0.0552], ["Ga", 0.5014, 0.8344, 0.0543], ["Ga", 0.4999, 0.334, 0.0557], ["Ga", 0.6657, 0.6672, 0.0555], ["Ga", 0.8319, 0.999, 0.0553], ["Ga", 0.6665, 0.1655, 0.0558], ["Ga", 0.8339, 0.5, 0.0565], ["Ga", 0.9999, 0.8333, 0.0557], ["Ga", 0.9996, 0.3331, 0.0552], ["N", 0.0, 0.5, 0.0693], ["N", 0.1667, 0.8333, 0.0693], ["N", 0.0, 0.0, 0.0693], ["N", 0.1667, 0.3333, 0.0693], ["N", 0.3333, 0.6667, 0.0693], ["N", 0.3333, 0.1667, 0.0693], ["N", 0.5, 0.5, 0.0693], ["N", 0.6667, 0.8333, 0.0693], ["N", 0.5, 0.0, 0.0693], ["N", 0.6667, 0.3333, 0.0693], ["N", 0.8333, 0.6667, 0.0693], ["N", 0.8333, 0.1667, 0.0693], ["Ga", 0.0, 0.5, 0.1111], ["Ga", 0.1667, 0.8333, 0.1111], ["Ga", 0.0, 0.0, 0.1111], ["Ga", 0.1667, 0.3333, 0.1111], ["Ga", 0.3333, 0.6667, 0.1111], ["Ga", 0.3333, 0.1667, 0.1111], ["Ga", 0.5, 0.5, 0.1111], ["Ga", 0.6667, 0.8333, 0.1111], ["Ga", 0.5, 0.0, 0.1111], ["Ga", 0.6667, 0.3333, 0.1111], ["Ga", 0.8333, 0.6667, 0.1111], ["Ga", 0.8333, 0.1667, 0.1111], ["N", 0.1667, 0.6667, 0.1248], ["N", 0.3333, 1.0, 0.1248], ["N", 0.1667, 0.1667, 0.1248], ["N", 0.3333, 0.5, 0.1248], ["N", 0.5, 0.8333, 0.1248], ["N", 0.5, 0.3333, 0.1248], ["N", 0.6667, 0.6667, 0.1248], ["N", 0.8333, 1.0, 0.1248], ["N", 0.6667, 0.1667, 0.1248], ["N", 0.8333, 0.5, 0.1248], ["N", 0.0, 0.8333, 0.1248], ["N", 1.0, 0.3333, 0.1248], ["Ga", 0.1667, 0.6667, 0.1667], ["Ga", 0.3333, 1.0, 0.1667], ["Ga", 0.1667, 0.1667, 0.1667], ["Ga", 0.3333, 0.5, 0.1667], ["Ga", 0.5, 0.8333, 0.1667], ["Ga", 0.5, 0.3333, 0.1667], ["Ga", 0.6667, 0.6667, 0.1667], ["Ga", 0.8333, 1.0, 0.1667], ["Ga", 0.6667, 0.1667, 0.1667], ["Ga", 0.8333, 0.5, 0.1667], ["Ga", 0.0, 0.8333, 0.1667], ["Ga", 1.0, 0.3333, 0.1667], ["N", 0.0, 0.5, 0.1804], ["N", 0.1667, 0.8333, 0.1804], ["N", 0.0, 0.0, 0.1804], ["N", 0.1667, 0.3333, 0.1804], ["N", 0.3333, 0.6667, 0.1804], ["N", 0.3333, 0.1667, 0.1804], ["N", 0.5, 0.5, 0.1804], ["N", 0.6667, 0.8333, 0.1804], ["N", 0.5, 0.0, 0.1804], ["N", 0.6667, 0.3333, 0.1804], ["N", 0.8333, 0.6667, 0.1804], ["N", 0.8333, 0.1667, 0.1804], ["Ga", 0.0, 0.5, 0.2223], ["Ga", 0.1667, 0.8333, 0.2223], ["Ga", 0.0, 0.0, 0.2223], ["Ga", 0.1667, 0.3333, 0.2223], ["Ga", 0.3333, 0.6667, 0.2223], ["Ga", 0.3333, 0.1667, 0.2223], ["Ga", 0.5, 0.5, 0.2223], ["Ga", 0.6667, 0.8333, 0.2223], ["Ga", 0.5, 0.0, 0.2223], ["Ga", 0.6667, 0.3333, 0.2223], ["Ga", 0.8333, 0.6667, 0.2223], ["Ga", 0.8333, 0.1667, 0.2223], ["N", 0.1667, 0.6667, 0.236], ["N", 0.3333, 1.0, 0.236], ["N", 0.1667, 0.1667, 0.236], ["N", 0.3333, 0.5, 0.236], ["N", 0.5, 0.8333, 0.236], ["N", 0.5, 0.3333, 0.236], ["N", 0.6667, 0.6667, 0.236], ["N", 0.8333, 1.0, 0.236], ["N", 0.6667, 0.1667, 0.236], ["N", 0.8333, 0.5, 0.236], ["N", 0.0, 0.8333, 0.236], ["N", 1.0, 0.3333, 0.236], ["H", 0.3333, 1.0, 0.2578], ["H", 0.1667, 0.1667, 0.2578], ["H", 0.3333, 0.5, 0.2578], ["H", 0.5, 0.8333, 0.2578], ["H", 0.6667, 0.6667, 0.2578], ["H", 0.6667, 0.1667, 0.2578], ["H", 0.8333, 0.5, 0.2578], ["H", 0.0, 0.8333, 0.2578], ["H", 1.0, 0.3333, 0.2578], ["O", 0.807, 0.1291, 0.6425], ["O", 0.7702, 0.8204, 0.796], ["O", 0.5878, 0.3011, 0.7454], ["Hf", 0.9786, 0.739, 0.672], ["O", 0.7336, 0.8915, 0.8984], ["O", 0.7174, 0.5509, 0.8652], ["In", 0.4205, 0.1785, 0.716], ["Hf", 0.9658, 0.6489, 0.9358], ["O", 0.3416, 0.6651, 0.6383], ["Hf", 0.8243, 0.9777, 0.6665], ["In", 0.9496, 0.5131, 0.8127], ["O", 0.6765, 0.3155, 0.9648], ["Hf", 0.5209, 0.2216, 0.9396], ["Hf", 0.0386, 0.9734, 0.7197], ["O", 0.328, 0.6855, 0.9584], ["O", 0.486, 0.6525, 0.7394], ["O", 0.5966, 0.9483, 0.7505], ["Hf", 0.8527, 0.0043, 0.9348], ["In", 0.6663, 0.1767, 0.6649], ["Hf", 0.7355, 0.6891, 0.8375], ["O", 0.1214, 0.4725, 0.8077], ["O", 0.1637, 0.9856, 0.6861], ["O", 0.3777, 0.3295, 0.7811], ["Hf", 0.5406, 0.7953, 0.8811], ["O", 0.9716, 0.4548, 0.7327], ["Hf", 0.4806, 0.8426, 0.7191], ["O", 0.1391, 0.8321, 0.9579], ["O", 0.2361, 0.078, 0.7422], ["O", 0.7021, 0.8318, 0.637], ["O", 0.6042, 0.5295, 0.8108], ["O", 0.6363, 0.8891, 0.6875], ["In", 0.9173, 0.0385, 0.8727], ["O", 0.1423, 0.8167, 0.6402], ["Hf", 0.2583, 0.1125, 0.7837], ["O", 0.9351, 0.8766, 0.8511], ["O", 0.4431, 0.0056, 0.6995], ["O", 0.4966, 0.6367, 0.9107], ["O", 0.8892, 0.8494, 0.6879], ["O", 0.5432, 0.5447, 0.6899], ["O", 0.0088, 0.7806, 0.7314], ["O", 0.1912, 0.3434, 0.6401], ["O", 0.0008, 0.006, 0.9623], ["O", 0.0201, 0.0239, 0.9087], ["O", 0.8967, 0.3978, 0.8553], ["O", 0.0232, 0.6438, 0.7751], ["In", 0.9719, 0.3354, 0.9354], ["In", 0.5162, 0.9945, 0.7846], ["Hf", 0.5967, 0.3731, 0.7864], ["O", 0.732, 0.5783, 0.7635], ["O", 0.9006, 0.1288, 0.8354], ["O", 0.6066, 0.4268, 0.9183], ["In", 0.5796, 0.6542, 0.7774], ["O", 0.3119, 0.1514, 0.641], ["Hf", 0.2171, 0.381, 0.7856], ["O", 0.8324, 0.6513, 0.6407], ["O", 0.169, 0.3621, 0.9596], ["O", 0.6059, 0.0132, 0.8571], ["O", 0.1124, 0.6713, 0.8419], ["O", 0.8253, 0.5584, 0.6908], ["O", 0.5892, 0.7421, 0.8449], ["O", 0.8461, 0.1526, 0.9611], ["Hf", 0.3614, 0.4888, 0.7125], ["Hf", 0.6662, 0.6308, 0.9327], ["O", 0.4413, 0.8877, 0.8988], ["O", 0.7495, 0.3458, 0.8035], ["Hf", 0.2956, 0.6572, 0.8236], ["O", 0.72, 0.0846, 0.7997], ["O", 0.8942, 0.1691, 0.9064], ["O", 0.3808, 0.5711, 0.7982], ["O", 0.119, 0.9186, 0.7985], ["Hf", 0.9128, 0.7525, 0.7747], ["O", 0.5003, 0.0171, 0.6401], ["In", 0.3186, 0.9728, 0.6615], ["O", 0.0048, 0.0359, 0.6409], ["In", 0.1697, 0.0399, 0.936], ["O", 0.9008, 0.6813, 0.8167], ["O", 0.9085, 0.4765, 0.9078], ["O", 0.9482, 0.9507, 0.7586], ["In", 0.3243, 0.8592, 0.9348], ["O", 0.3149, 0.2847, 0.6986], ["O", 0.3719, 0.8411, 0.809], ["Hf", 0.4625, 0.0588, 0.8758], ["O", 0.999, 0.1191, 0.6975], ["O", 0.1635, 0.4688, 0.9094], ["O", 0.4791, 0.0236, 0.9598], ["O", 0.9422, 0.1952, 0.7602], ["O", 0.3005, 0.7748, 0.7411], ["Hf", 0.0985, 0.5622, 0.8812], ["O", 0.4523, 0.1431, 0.7913], ["Hf", 0.1727, 0.5562, 0.6649], ["In", 0.7636, 0.3914, 0.7198], ["O", 0.8067, 0.6294, 0.9637], ["O", 0.1505, 0.4072, 0.6926], ["O", 0.8081, 0.2367, 0.7008], ["O", 0.7012, 0.8235, 0.9571], ["O", 0.0173, 0.4977, 0.6392], ["O", 0.338, 0.19, 0.9609], ["O", 0.6129, 0.1994, 0.9051], ["Hf", 0.9905, 0.2853, 0.7219], ["O", 0.2787, 0.9902, 0.8541], ["O", 0.59, 0.2987, 0.6879], ["O", 0.6028, 0.2456, 0.8537], ["O", 0.5313, 0.5212, 0.6366], ["O", 0.3093, 0.6419, 0.8656], ["O", 0.2044, 0.399, 0.7445], ["Hf", 0.0961, 0.8515, 0.8384], ["O", 0.4856, 0.5206, 0.9607], ["O", 0.116, 0.1732, 0.7978], ["O", 0.993, 0.5058, 0.9608], ["O", 0.8496, 0.7033, 0.9133], ["O", 0.3412, 0.0542, 0.9136], ["O", 0.1157, 0.6747, 0.6894], ["Hf", 0.6545, 0.4817, 0.6636], ["Hf", 0.7478, 0.1925, 0.8364], ["Hf", 0.3259, 0.528, 0.9382], ["O", 0.1367, 0.7198, 0.9068], ["Hf", 0.8886, 0.0543, 0.7912], ["O", 0.6773, 0.3418, 0.6378], ["In", 0.5257, 0.6902, 0.6604], ["Hf", 0.7203, 0.3972, 0.8847], ["O", 0.3654, 0.6542, 0.692], ["Hf", 0.1026, 0.6652, 0.7354], ["Hf", 0.1806, 0.1923, 0.6643]]}, "structure_after_r2scan": {"lattice_angstrom": [[9.567, 5.524, 0.0], [-9.567, 5.524, 0.0], [0.0, 0.0, 46.737]], "sites_fractional": [["Ga", 0.9994, 0.5015, 0.6012], ["Ga", 0.162, 0.8308, 0.6004], ["Ga", 0.0046, 0.0075, 0.6017], ["Ga", 0.1696, 0.3378, 0.6006], ["Ga", 0.3362, 0.6684, 0.5988], ["Ga", 0.3336, 0.1707, 0.6012], ["Ga", 0.501, 0.4996, 0.5981], ["Ga", 0.674, 0.8342, 0.5981], ["Ga", 0.5013, 0.002, 0.6003], ["Ga", 0.6695, 0.3326, 0.5989], ["Ga", 0.8291, 0.6633, 0.6], ["Ga", 0.8322, 0.1618, 0.6028], ["N", 0.1677, 0.668, 0.5865], ["N", 0.331, 0.0001, 0.5877], ["N", 0.1689, 0.1709, 0.5866], ["N", 0.3345, 0.5012, 0.5856], ["N", 0.5048, 0.8363, 0.5869], ["N", 0.5007, 0.3313, 0.5862], ["N", 0.6678, 0.6658, 0.5849], ["N", 0.8385, 0.0034, 0.5864], ["N", 0.6698, 0.1651, 0.5867], ["N", 0.8358, 0.5011, 0.5859], ["N", 0.9969, 0.8352, 0.5879], ["N", 0.9977, 0.332, 0.5884], ["Ga", 0.1664, 0.6667, 0.5448], ["Ga", 0.3329, 0.0002, 0.5454], ["Ga", 0.167, 0.1673, 0.5451], ["Ga", 0.3331, 0.4997, 0.5443], ["Ga", 0.5007, 0.834, 0.5448], ["Ga", 0.4997, 0.3325, 0.5446], ["Ga", 0.6672, 0.6664, 0.544], ["Ga", 0.8348, 0.0015, 0.5449], ["Ga", 0.6677, 0.1663, 0.545], ["Ga", 0.8341, 0.5004, 0.5446], ["Ga", 0.9992, 0.8339, 0.5454], ["Ga", 0.9991, 0.3327, 0.5458], ["N", 0.0, 0.5, 0.5311], ["N", 0.1667, 0.8333, 0.5311], ["N", 0.0, 0.0, 0.5311], ["N", 0.1667, 0.3333, 0.5311], ["N", 0.3333, 0.6667, 0.5311], ["N", 0.3333, 0.1667, 0.5311], ["N", 0.5, 0.5, 0.5311], ["N", 0.6667, 0.8333, 0.5311], ["N", 0.5, 0.0, 0.5311], ["N", 0.6667, 0.3333, 0.5311], ["N", 0.8333, 0.6667, 0.5311], ["N", 0.8333, 0.1667, 0.5311], ["Ga", 0.0, 0.5, 0.4892], ["Ga", 0.1667, 0.8333, 0.4892], ["Ga", 0.0, 0.0, 0.4892], ["Ga", 0.1667, 0.3333, 0.4892], ["Ga", 0.3333, 0.6667, 0.4892], ["Ga", 0.3333, 0.1667, 0.4892], ["Ga", 0.5, 0.5, 0.4892], ["Ga", 0.6667, 0.8333, 0.4892], ["Ga", 0.5, 0.0, 0.4892], ["Ga", 0.6667, 0.3333, 0.4892], ["Ga", 0.8333, 0.6667, 0.4892], ["Ga", 0.8333, 0.1667, 0.4892], ["N", 0.1667, 0.6667, 0.4755], ["N", 0.3333, 1.0, 0.4755], ["N", 0.1667, 0.1667, 0.4755], ["N", 0.3333, 0.5, 0.4755], ["N", 0.5, 0.8333, 0.4755], ["N", 0.5, 0.3333, 0.4755], ["N", 0.6667, 0.6667, 0.4755], ["N", 0.8333, 1.0, 0.4755], ["N", 0.6667, 0.1667, 0.4755], ["N", 0.8333, 0.5, 0.4755], ["N", 0.0, 0.8333, 0.4755], ["N", 1.0, 0.3333, 0.4755], ["Ga", 0.1667, 0.6667, 0.4336], ["Ga", 0.3333, 1.0, 0.4336], ["Ga", 0.1667, 0.1667, 0.4336], ["Ga", 0.3333, 0.5, 0.4336], ["Ga", 0.5, 0.8333, 0.4336], ["Ga", 0.5, 0.3333, 0.4336], ["Ga", 0.6667, 0.6667, 0.4336], ["Ga", 0.8333, 1.0, 0.4336], ["Ga", 0.6667, 0.1667, 0.4336], ["Ga", 0.8333, 0.5, 0.4336], ["Ga", 0.0, 0.8333, 0.4336], ["Ga", 1.0, 0.3333, 0.4336], ["N", 0.0, 0.5, 0.4199], ["N", 0.1667, 0.8333, 0.4199], ["N", 0.0, 0.0, 0.4199], ["N", 0.1667, 0.3333, 0.4199], ["N", 0.3333, 0.6667, 0.4199], ["N", 0.3333, 0.1667, 0.4199], ["N", 0.5, 0.5, 0.4199], ["N", 0.6667, 0.8333, 0.4199], ["N", 0.5, 0.0, 0.4199], ["N", 0.6667, 0.3333, 0.4199], ["N", 0.8333, 0.6667, 0.4199], ["N", 0.8333, 0.1667, 0.4199], ["Ga", 0.0, 0.5, 0.3781], ["Ga", 0.1667, 0.8333, 0.3781], ["Ga", 0.0, 0.0, 0.3781], ["Ga", 0.1667, 0.3333, 0.3781], ["Ga", 0.3333, 0.6667, 0.3781], ["Ga", 0.3333, 0.1667, 0.3781], ["Ga", 0.5, 0.5, 0.3781], ["Ga", 0.6667, 0.8333, 0.3781], ["Ga", 0.5, 0.0, 0.3781], ["Ga", 0.6667, 0.3333, 0.3781], ["Ga", 0.8333, 0.6667, 0.3781], ["Ga", 0.8333, 0.1667, 0.3781], ["N", 0.1667, 0.6667, 0.3644], ["N", 0.3333, 1.0, 0.3644], ["N", 0.1667, 0.1667, 0.3644], ["N", 0.3333, 0.5, 0.3644], ["N", 0.5, 0.8333, 0.3644], ["N", 0.5, 0.3333, 0.3644], ["N", 0.6667, 0.6667, 0.3644], ["N", 0.8333, 1.0, 0.3644], ["N", 0.6667, 0.1667, 0.3644], ["N", 0.8333, 0.5, 0.3644], ["N", 0.0, 0.8333, 0.3644], ["N", 1.0, 0.3333, 0.3644], ["H", 0.3333, 1.0, 0.3425], ["H", 0.1667, 0.1667, 0.3425], ["H", 0.3333, 0.5, 0.3425], ["H", 0.5, 0.8333, 0.3425], ["H", 0.6667, 0.6667, 0.3425], ["H", 0.6667, 0.1667, 0.3425], ["H", 0.8333, 0.5, 0.3425], ["H", 0.0, 0.8333, 0.3425], ["H", 1.0, 0.3333, 0.3425], ["Ga", 0.9981, 0.498, 0.0004], ["Ga", 0.1617, 0.8335, 0.9996], ["Ga", 0.9986, 0.9999, 0.0015], ["Ga", 0.1649, 0.3336, 0.9993], ["Ga", 0.3333, 0.6704, 0.9998], ["Ga", 0.3333, 0.17, 0.0004], ["Ga", 0.498, 0.4994, 0.0003], ["Ga", 0.6705, 0.83, 0.997], ["Ga", 0.5003, 0.0039, 0.9987], ["Ga", 0.6709, 0.3332, 0.0026], ["Ga", 0.8283, 0.6606, 0.002], ["Ga", 0.8311, 0.1627, 0.0002], ["N", 0.1664, 0.6689, 0.013], ["N", 0.3295, 0.9992, 0.0132], ["N", 0.1666, 0.169, 0.0138], ["N", 0.3315, 0.5023, 0.0133], ["N", 0.5037, 0.8356, 0.0114], ["N", 0.5008, 0.3349, 0.014], ["N", 0.6636, 0.6652, 0.014], ["N", 0.8302, 0.9957, 0.0139], ["N", 0.6662, 0.1622, 0.0147], ["N", 0.8357, 0.4994, 0.0156], ["N", 0.9966, 0.8308, 0.0139], ["N", 0.9984, 0.3317, 0.0135], ["Ga", 0.1667, 0.6671, 0.0552], ["Ga", 0.333, 0.9998, 0.0551], ["Ga", 0.1669, 0.1676, 0.0555], ["Ga", 0.3329, 0.5003, 0.0552], ["Ga", 0.5016, 0.8343, 0.0543], ["Ga", 0.5, 0.3338, 0.0556], ["Ga", 0.666, 0.6671, 0.0555], ["Ga", 0.8321, 0.999, 0.0553], ["Ga", 0.6666, 0.1653, 0.0558], ["Ga", 0.834, 0.5, 0.0564], ["Ga", 0.9999, 0.833, 0.0556], ["Ga", 0.9997, 0.3329, 0.0553], ["N", 0.0, 0.5, 0.0693], ["N", 0.1667, 0.8333, 0.0693], ["N", 0.0, 0.0, 0.0693], ["N", 0.1667, 0.3333, 0.0693], ["N", 0.3333, 0.6667, 0.0693], ["N", 0.3333, 0.1667, 0.0693], ["N", 0.5, 0.5, 0.0693], ["N", 0.6667, 0.8333, 0.0693], ["N", 0.5, 0.0, 0.0693], ["N", 0.6667, 0.3333, 0.0693], ["N", 0.8333, 0.6667, 0.0693], ["N", 0.8333, 0.1667, 0.0693], ["Ga", 0.0, 0.5, 0.1111], ["Ga", 0.1667, 0.8333, 0.1111], ["Ga", 0.0, 0.0, 0.1111], ["Ga", 0.1667, 0.3333, 0.1111], ["Ga", 0.3333, 0.6667, 0.1111], ["Ga", 0.3333, 0.1667, 0.1111], ["Ga", 0.5, 0.5, 0.1111], ["Ga", 0.6667, 0.8333, 0.1111], ["Ga", 0.5, 0.0, 0.1111], ["Ga", 0.6667, 0.3333, 0.1111], ["Ga", 0.8333, 0.6667, 0.1111], ["Ga", 0.8333, 0.1667, 0.1111], ["N", 0.1667, 0.6667, 0.1248], ["N", 0.3333, 1.0, 0.1248], ["N", 0.1667, 0.1667, 0.1248], ["N", 0.3333, 0.5, 0.1248], ["N", 0.5, 0.8333, 0.1248], ["N", 0.5, 0.3333, 0.1248], ["N", 0.6667, 0.6667, 0.1248], ["N", 0.8333, 1.0, 0.1248], ["N", 0.6667, 0.1667, 0.1248], ["N", 0.8333, 0.5, 0.1248], ["N", 0.0, 0.8333, 0.1248], ["N", 1.0, 0.3333, 0.1248], ["Ga", 0.1667, 0.6667, 0.1667], ["Ga", 0.3333, 1.0, 0.1667], ["Ga", 0.1667, 0.1667, 0.1667], ["Ga", 0.3333, 0.5, 0.1667], ["Ga", 0.5, 0.8333, 0.1667], ["Ga", 0.5, 0.3333, 0.1667], ["Ga", 0.6667, 0.6667, 0.1667], ["Ga", 0.8333, 1.0, 0.1667], ["Ga", 0.6667, 0.1667, 0.1667], ["Ga", 0.8333, 0.5, 0.1667], ["Ga", 0.0, 0.8333, 0.1667], ["Ga", 1.0, 0.3333, 0.1667], ["N", 0.0, 0.5, 0.1804], ["N", 0.1667, 0.8333, 0.1804], ["N", 0.0, 0.0, 0.1804], ["N", 0.1667, 0.3333, 0.1804], ["N", 0.3333, 0.6667, 0.1804], ["N", 0.3333, 0.1667, 0.1804], ["N", 0.5, 0.5, 0.1804], ["N", 0.6667, 0.8333, 0.1804], ["N", 0.5, 0.0, 0.1804], ["N", 0.6667, 0.3333, 0.1804], ["N", 0.8333, 0.6667, 0.1804], ["N", 0.8333, 0.1667, 0.1804], ["Ga", 0.0, 0.5, 0.2223], ["Ga", 0.1667, 0.8333, 0.2223], ["Ga", 0.0, 0.0, 0.2223], ["Ga", 0.1667, 0.3333, 0.2223], ["Ga", 0.3333, 0.6667, 0.2223], ["Ga", 0.3333, 0.1667, 0.2223], ["Ga", 0.5, 0.5, 0.2223], ["Ga", 0.6667, 0.8333, 0.2223], ["Ga", 0.5, 0.0, 0.2223], ["Ga", 0.6667, 0.3333, 0.2223], ["Ga", 0.8333, 0.6667, 0.2223], ["Ga", 0.8333, 0.1667, 0.2223], ["N", 0.1667, 0.6667, 0.236], ["N", 0.3333, 1.0, 0.236], ["N", 0.1667, 0.1667, 0.236], ["N", 0.3333, 0.5, 0.236], ["N", 0.5, 0.8333, 0.236], ["N", 0.5, 0.3333, 0.236], ["N", 0.6667, 0.6667, 0.236], ["N", 0.8333, 1.0, 0.236], ["N", 0.6667, 0.1667, 0.236], ["N", 0.8333, 0.5, 0.236], ["N", 0.0, 0.8333, 0.236], ["N", 1.0, 0.3333, 0.236], ["H", 0.3333, 1.0, 0.2578], ["H", 0.1667, 0.1667, 0.2578], ["H", 0.3333, 0.5, 0.2578], ["H", 0.5, 0.8333, 0.2578], ["H", 0.6667, 0.6667, 0.2578], ["H", 0.6667, 0.1667, 0.2578], ["H", 0.8333, 0.5, 0.2578], ["H", 0.0, 0.8333, 0.2578], ["H", 1.0, 0.3333, 0.2578], ["O", 0.8055, 0.1192, 0.6428], ["O", 0.7766, 0.8096, 0.7961], ["O", 0.5796, 0.2863, 0.7454], ["Hf", 0.9722, 0.6959, 0.6683], ["O", 0.7361, 0.8852, 0.8986], ["O", 0.7224, 0.54, 0.8654], ["In", 0.4089, 0.1688, 0.7158], ["Hf", 0.9682, 0.6434, 0.9357], ["O", 0.3442, 0.6624, 0.6382], ["Hf", 0.8324, 0.9686, 0.6663], ["In", 0.9483, 0.4998, 0.8127], ["O", 0.6768, 0.3121, 0.9648], ["Hf", 0.5232, 0.2188, 0.9393], ["Hf", 0.0435, 0.9577, 0.719], ["O", 0.332, 0.6807, 0.9585], ["O", 0.4947, 0.6429, 0.7414], ["O", 0.5913, 0.9631, 0.7469], ["Hf", 0.8548, 0.9995, 0.9351], ["In", 0.6636, 0.1648, 0.6652], ["Hf", 0.7408, 0.6791, 0.8381], ["O", 0.1206, 0.4611, 0.8081], ["O", 0.202, 0.0345, 0.689], ["O", 0.3773, 0.321, 0.7806], ["Hf", 0.5442, 0.79, 0.8806], ["O", 0.966, 0.4405, 0.7325], ["Hf", 0.4782, 0.8494, 0.7164], ["O", 0.1404, 0.8268, 0.958], ["O", 0.2353, 0.0647, 0.7442], ["O", 0.7082, 0.825, 0.6367], ["O", 0.6077, 0.5174, 0.8114], ["O", 0.6405, 0.8784, 0.6874], ["In", 0.9209, 0.0305, 0.873], ["O", 0.1408, 0.8261, 0.6404], ["Hf", 0.2593, 0.1038, 0.7851], ["O", 0.9372, 0.8658, 0.8515], ["O", 0.4369, 0.994, 0.6978], ["O", 0.4999, 0.6307, 0.9105], ["O", 0.9181, 0.8409, 0.6839], ["O", 0.5499, 0.5449, 0.6904], ["O", 0.0172, 0.7708, 0.7316], ["O", 0.1834, 0.3579, 0.6401], ["O", 0.0042, 0.0039, 0.9625], ["O", 0.0223, 0.016, 0.9088], ["O", 0.893, 0.3831, 0.8552], ["O", 0.0276, 0.6323, 0.7752], ["In", 0.9785, 0.3308, 0.9355], ["In", 0.5162, 0.9885, 0.784], ["Hf", 0.5965, 0.3607, 0.7865], ["O", 0.7369, 0.5632, 0.7636], ["O", 0.9018, 0.1175, 0.8354], ["O", 0.6092, 0.42, 0.9179], ["In", 0.5812, 0.6411, 0.7795], ["O", 0.3128, 0.1694, 0.641], ["Hf", 0.2162, 0.3714, 0.7855], ["O", 0.8168, 0.629, 0.6394], ["O", 0.1729, 0.3601, 0.9599], ["O", 0.6054, 1.0, 0.8571], ["O", 0.1129, 0.6603, 0.8423], ["O", 0.8158, 0.5359, 0.6901], ["O", 0.5956, 0.7331, 0.845], ["O", 0.8483, 0.1489, 0.9612], ["Hf", 0.3702, 0.492, 0.7148], ["Hf", 0.6685, 0.6226, 0.932], ["O", 0.4435, 0.8798, 0.8991], ["O", 0.7495, 0.3297, 0.8027], ["Hf", 0.2948, 0.6472, 0.8233], ["O", 0.7177, 0.0635, 0.7996], ["O", 0.8996, 0.164, 0.9064], ["O", 0.3799, 0.5579, 0.7992], ["O", 0.1164, 0.9077, 0.7986], ["Hf", 0.9169, 0.7411, 0.7743], ["O", 0.4954, 0.0143, 0.6397], ["In", 0.3175, 0.9876, 0.66], ["O", 0.0134, 0.0489, 0.6411], ["In", 0.1715, 0.0322, 0.9361], ["O", 0.9028, 0.6686, 0.8165], ["O", 0.9132, 0.4713, 0.9076], ["O", 0.9472, 0.9385, 0.757], ["In", 0.3278, 0.8537, 0.9351], ["O", 0.3236, 0.2961, 0.7005], ["O", 0.3736, 0.8288, 0.8075], ["Hf", 0.4637, 0.0497, 0.876], ["O", 0.9948, 0.1048, 0.6981], ["O", 0.17, 0.4631, 0.9091], ["O", 0.4808, 0.0193, 0.9599], ["O", 0.944, 0.1848, 0.7607], ["O", 0.3026, 0.756, 0.74], ["Hf", 0.104, 0.5566, 0.8816], ["O", 0.4533, 0.1358, 0.7933], ["Hf", 0.1769, 0.5376, 0.6636], ["In", 0.756, 0.3748, 0.7203], ["O", 0.8093, 0.6249, 0.9635], ["O", 0.1452, 0.3827, 0.6916], ["O", 0.804, 0.2236, 0.701], ["O", 0.7037, 0.8208, 0.9574], ["O", 0.0193, 0.5254, 0.6404], ["O", 0.3401, 0.1854, 0.9607], ["O", 0.6144, 0.1908, 0.9052], ["Hf", 0.9877, 0.2734, 0.7224], ["O", 0.2799, 0.9789, 0.8536], ["O", 0.58, 0.2825, 0.6876], ["O", 0.6037, 0.2329, 0.8533], ["O", 0.5207, 0.5096, 0.6368], ["O", 0.3152, 0.6383, 0.8653], ["O", 0.2007, 0.3999, 0.7447], ["Hf", 0.0969, 0.8403, 0.8384], ["O", 0.489, 0.5154, 0.9607], ["O", 0.1163, 0.1635, 0.7982], ["O", 0.9956, 0.5013, 0.9608], ["O", 0.8521, 0.6966, 0.9128], ["O", 0.3434, 0.0488, 0.9133], ["O", 0.1136, 0.653, 0.6895], ["Hf", 0.6426, 0.4651, 0.6636], ["Hf", 0.7478, 0.1778, 0.8357], ["Hf", 0.3313, 0.5243, 0.9382], ["O", 0.1413, 0.7127, 0.9073], ["Hf", 0.8913, 0.0412, 0.7911], ["O", 0.6741, 0.3298, 0.6378], ["In", 0.5294, 0.6844, 0.6606], ["Hf", 0.7254, 0.3847, 0.884], ["O", 0.3618, 0.6423, 0.6917], ["Hf", 0.1039, 0.6496, 0.7354], ["Hf", 0.1806, 0.2085, 0.6673]]}, "definitions": "The barrier for holes is the channel's valence edge less the insulator's, and that for electrons is the insulator's conduction edge less the channel's. By our own rule, the glass's valence edge passes over one filled level for every 20 anions, which in oxides usually puts it 0.2 to 0.7 eV under the highest, and with nitrogen can put it further. Its conduction edge passes over up to as many empty levels that are spread over fewer than ten atoms.", "run_times": ["r²SCAN and HSE06 on the channel's crystal (4 atoms): 11 s on 16 vCPUs (Intel Xeon).", "melt, quench and vibrations of the glass with PET-MAD, 6 runs (114 atoms): 968 to 2,428 s each on 4 vCPUs (AMD EPYC, Intel Xeon).", "r²SCAN relaxation of the glass in the DFT code, 6 runs (114 atoms): 215 to 693 s each on 16 vCPUs (AMD EPYC, Intel Xeon).", "levels of the glass in the DFT code, once with HSE06 and twice with dielectric-dependent PBE0, 6 runs (114 atoms): 600 to 2,078 s each on 16 vCPUs (AMD EPYC, Intel Xeon).", "melt and quench of the insulator on the channel with PET-MAD, 10 runs (291 atoms): 812 to 2,088 s each on 16 vCPUs (AMD EPYC, Intel Xeon).", "r²SCAN relaxation of the stack in the DFT code, 10 runs (381 atoms): 445 to 1,617 s each on 16 vCPUs (AMD EPYC, Intel Xeon)."]}